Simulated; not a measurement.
{"formula": "PbNiO3", "space_group": "R3c", "property": "band gap and magnetic moments under pressure", "method": {"name": "r²SCAN+U (U = 2.4 eV on Ni), from cells of slightly less and more volume with the shape and atoms relaxed, at 0 K", "program": "dft", "known_error": "In our tests of r²SCAN on nine mostly stiff crystals without moments, the gap's dE/d ln V was on average 1.0 eV from the measured one and its dE/dP 7 meV per GPa, though a soft crystal's error per GPa can be many times that, and those tests say nothing of a magnet's slopes."}, "notes": ["The slopes leave out spin–orbit coupling, which can change them.", "The remaining notes are on the crystal's structure and ground state.", "In our tests on oxides of divalent Mn or Ni, the gap in r²SCAN with a U was mostly too narrow, by up to 1.8 eV.", "r²SCAN+U can choose the wrong magnetic order, or give one to a crystal that really has none."], "caution": "Some of these results are doubtful; see the notes after them.", "values": {"gap_slope_with_pressure_meV_per_GPa": -3.5, "gap_slope_with_log_volume_eV": 0.51, "least_direct_gap_slope_with_log_volume_eV": 0.08, "log_moment_slope_with_log_volume": 0.1, "hydrostatic_bulk_modulus_GPa": 147}, "structure": {"cell": {"a": 5.381, "c": 14.159}, "sites": [["Pb", "6a", 0, 0, 0], ["Ni", "6a", 0, 0, 0.2123], ["O", "18b", 0.0507, 0.356, 0.2818]], "relaxed_in": "r²SCAN+U (U = 2.4 eV on Ni)", "starting_structure": "a calculated one from the Materials Project"}, "ground_state": {"method": "r²SCAN+U", "program": "dft", "energy_above_hull_meV_per_atom": 0, "band_gap_eV": 0.34, "band_gap_with_spin_orbit_eV": 0.34, "magnetic_order": "antiferromagnetic"}, "notes_on_the_results": {"notes": ["With 1% less and more volume (steps of 0.01 in ln V), and the shape and atoms relaxed, in the same magnetic order, the pressure changes by +1.50 and −1.44 GPa, which is a bulk modulus of 147 GPa. Each 1% of volume changes a by 0.23% and c by 0.53%.", "The r²SCAN+U gap changes by −6 meV when squeezed and by +5 meV when stretched, so dE/d ln V is 0.51 eV and dE/dP is −3.5 meV per GPa.", "The least direct gap changes by −1 meV when squeezed and by 0 meV when stretched, so its dE/d ln V is 0.08 eV and its dE/dP is −0.5 meV per GPa.", "The integral of the spin density's size, which is 0.38 μB per atom, changes by −0.10% when squeezed and by +0.10% when stretched, so d ln m/d ln V is 0.10.", "A slope of under 1 eV in the volume is within the method's error, so even its sign is unsure."]}, "run_times": {"this_property": ["r²SCAN+U relaxation in a fixed cell, 5 runs (10 atoms, 7×7×7 k-mesh, spin-polarised): from 21 s (1 step) to 37 s (2 steps) on 16 vCPUs (Intel Xeon), summing to 2.5 min.", "r²SCAN+U single point with band energies, 3 runs (10 atoms, 7×7×7 k-mesh, spin-polarised): from 11 s to 18 s (both of those: bands at 51 k-points) on 16 vCPUs, summing to 46 s.", "Together these used 53 vCPU-minutes."]}}